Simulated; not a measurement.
{"film": "amorphous CaMgSi₂O₆", "guest": "Sn", "method": "Plane-wave PAW DFT in our DFT code, at Γ, in fixed periodic cells with one added atom of the guest. Many starts were proposed by a learned potential, and r²SCAN found every structure here, with a cutoff of 330 eV, coarse grids and a held total spin. Energies are single points at those structures, with a free spin and the program's search for lower electronic states, in r²SCAN, r²SCAN+rVV10 and PBEsol at 570 eV, and in HSE06 and DD-PBE0 at 510 eV. (The cutoffs are smooth, and the program's warnings quote their upper ends, 10% higher.) Another method may prefer another site, spin or path than r²SCAN's. DD-PBE0 is PBE0 with 1/ε∞ of exact exchange, here 0.38. A full shell with a wide gap was tested for a magnetic state only in r²SCAN. There is no spin–orbit coupling, and no thermal or zero-point term. A cell's highest filled and lowest empty Kohn–Sham levels are given where they lie at the guest, shifted for its images, which can put them outside the gap.", "cells": "The film is modelled by 6 periodic cells, with no surface, which were chosen from 8 for a low energy, a wide gap and few dangling bonds. First the learned potential PET-MAD-S 1.6 quenched them from the melt at a median rate of about 70 K/ps, with springs to keep hot anions from pairing. r²SCAN, in an earlier build of our DFT code, then aged each by keeping whichever of over 100 local disturbances lowered it, and r²SCAN+rVV10 relaxed it to zero stress. This record uses 2 of them.", "check_against_measurements": "We found no measured energy of solution or charge level to check these against. Ten ions' bonds in silica, two silicate glasses and As₂Se₃ were a mean of 3.7% from those in X-ray absorption, and mostly too long, which missed our mark of 3%. The measured ions have compensating charges nearby, which these lack, and six are in a glass of another composition.", "known_errors": "Cells scatter by a median 0.14 eV, and in 10 trials another seed's first search moved the stablest energy by a mean of 0.15 eV (each about 6% of a typical one), and at worst by 0.65 eV. In cells four times as large, 9 energies at charge +1 moved by a mean of 0.02 eV (about 1%), 16 at +2 by 0.10 eV (2%), and 10 at higher charges by 0.25 eV (5%), and at worst by 0.53 eV. About a tenth of charged sites have a potential that is centred away from the guest, and can be further off. VASP's r²SCAN, at the same structures, differed from 21 energies of solution by a mean of 0.04 eV (1.5%). A search twice as hard found a site over 0.1 eV lower for 16 of 81 charges, and ended that much higher for 3. Real films have rarer and deeper sites, and other defects, than a few small cells do, and their density may differ.", "film_alone": {"atoms_in_a_cell": {"Ca": 11, "Mg": 11, "O": 66, "Si": 22}, "density_g_per_cm3": 2.88, "r²SCAN_permittivity_at_Γ_as_a_median_of_three_cells": {"static": 7.91, "optical": 2.63}, "gap_at_Γ_eV": {"r²SCAN": 4.8, "r²SCAN+rVV10": 4.7, "PBEsol": 4.13, "HSE06": 5.9, "DD-PBE0": 7.95}}, "definitions": "An energy of solution is that of moving one atom from its own crystal (white (β) Sn, relaxed in each semilocal method on a dense mesh), or from the vacuum, to the lowest site found in a cell. Any electrons go to or from the middle of that method's gap. A real contact sets another Fermi level, and each eV higher adds the charge × 1 eV, so a negative energy needn't mean that the metal dissolves. A charge is the whole cell's, and needn't be the guest's oxidation state. Its images are corrected by Kumagai and Oba's scheme. Charges from 0 to +4 were tried. A learned potential relaxed over 100 starts in a cell, in its voids and its bonds, and at each charge r²SCAN relaxed the lowest few and some others. In cell 1 r²SCAN also started from low sites found there for In and Ag. In cell 2 r²SCAN also started from low sites found there for Mo and Au. The guest replaces no atom, so a slow reaction with the film could end lower. A charge has values only if r²SCAN leaves no loose electron, hole or spin in the film in at least half of the cells, though the film's own bonds may take up or give a pair of electrons. A level under 0 or over the gap lies in a band. Two of the film's atoms count as bonded up to 0.33 Å over their covalent radii's sum, unless both are Si, Ge, B or P and they share two or more N, O or C neighbours. A bond is listed as broken or made only if their distance also changes by over 0.5 Å, and a metal's contacts with metals, Si or Ge aren't listed.", "stablest_charge_at_mid-gap": {"r²SCAN": "+2", "r²SCAN+rVV10": "+2", "PBEsol": "+2", "HSE06": "+2", "DD-PBE0": "+2"}, "its_mean_energy_of_solution_eV": {"from_its_crystal": {"r²SCAN": 0.11, "r²SCAN+rVV10": -0.15, "PBEsol": 0.1}, "from_the_free_atom": {"r²SCAN": -3.01, "r²SCAN+rVV10": -3.54, "PBEsol": -3.46, "HSE06": -3.22, "DD-PBE0": -3.73}}, "references'_moments_μB": {"the_free_atom": 2.0}, "mean_charge_levels_over_the_valence_edge_eV": {"r²SCAN": {"+4/+2": 1.03, "+2/0": 3.41}, "r²SCAN+rVV10": {"+4/+2": 1.03, "+2/0": 3.4}, "PBEsol": {"+4/+2": 0.79, "+2/0": 3.0}, "HSE06": {"+4/+2": 1.88, "+2/0": 4.25}, "DD-PBE0": {"+4/+2": 3.14, "+2/0": 5.53}}, "methods_agree_on": {"the_stablest_charge": true, "the_sign_from_its_crystal": false, "the_sign_from_the_free_atom": true}, "by_charge": {"0": {"mean_from_its_crystal_eV": {"r²SCAN": 2.14, "r²SCAN+rVV10": 1.94, "PBEsol": 1.97}, "mean_from_the_free_atom_eV": {"r²SCAN": -0.99, "r²SCAN+rVV10": -1.45, "PBEsol": -1.59, "HSE06": -0.63, "DD-PBE0": -0.63}, "r²SCAN_lowest_sites": {"cell 1": {"film's_bonds_changed": {"broken": {"Ca–O": 7, "Mg–O": 3, "Si–O": 2}, "made": {"Ca–O": 5, "Mg–O": 3, "Si–O": 2}}, "neighbours_Å": "O 2.31, O 2.50, O 2.58, Si 2.76, Ca 3.08", "guest's_Bader_charge_e": 0.97, "cell's_moment_μB": 0, "highest_filled_level": {"over_the_film's_valence_edge_eV": 1.88, "share_on_the_guest": 0.37}, "atoms_within_3.6_Å_of_the_guest_xyz": "O 1.33 -1.54 1.08; O -1.78 1.60 -0.72; O -0.94 -2.28 -0.75; O 0.72 1.43 2.12; Si -1.29 -1.04 2.21; Ca -1.72 1.96 1.64; O -3.10 -0.63 -0.35; Mg 1.54 -0.37 2.77; O 2.49 -1.38 -1.47; Si 2.33 -2.23 -0.04; Si -2.42 -1.85 -1.23; Mg -0.16 -3.30 0.76; O 0.46 1.22 -3.15; Si -3.28 0.97 -0.75; O -0.24 -0.92 3.44; O -2.01 -1.22 -2.71"}, "cell 2": {"from_its_crystal_eV": 1.97, "film's_bonds_changed": {"broken": {"Ca–O": 1, "Mg–O": 1, "Si–O": 2}, "made": {"Ca–O": 2, "Mg–O": 2}}, "neighbours_Å": "O 2.13, O 2.26, Si 2.69, Ca 3.17", "guest's_Bader_charge_e": 1.02, "cell's_moment_μB": 0, "highest_filled_level": {"over_the_film's_valence_edge_eV": 1.78, "share_on_the_guest": 0.35}}}}, "+2": {"mean_from_its_crystal_eV": {"r²SCAN": 0.11, "r²SCAN+rVV10": -0.15, "PBEsol": 0.1}, "mean_from_the_free_atom_eV": {"r²SCAN": -3.01, "r²SCAN+rVV10": -3.54, "PBEsol": -3.46, "HSE06": -3.22, "DD-PBE0": -3.73}, "r²SCAN_lowest_sites": {"cell 1": {"charge_correction_in_that_eV": 0.62, "film's_bonds_changed": {"broken": {"Ca–O": 5, "Mg–O": 1}, "made": {"Ca–O": 5, "Mg–O": 1}}, "neighbours_Å": "O 2.18, O 2.20, O 2.25", "guest's_Bader_charge_e": 1.49, "cell's_moment_μB": 0, "highest_filled_level": {"over_the_film's_valence_edge_eV": -0.09, "share_on_the_guest": 0.32}}, "cell 2": {"from_its_crystal_eV": -0.17, "charge_correction_in_that_eV": 0.43, "film's_bonds_changed": {"broken": {"Ca–O": 21, "Mg–O": 12, "Si–O": 5}, "made": {"Ca–O": 20, "Mg–O": 15, "Si–O": 4}}, "guest's_Bader_charge_e": 1.42, "cell's_moment_μB": 0, "highest_filled_level": {"over_the_film's_valence_edge_eV": 0.16, "share_on_the_guest": 0.38}}}}, "+3": {"mean_from_its_crystal_eV": {"r²SCAN+rVV10": 1.68, "PBEsol": 1.9}, "mean_from_the_free_atom_eV": {"r²SCAN+rVV10": -1.71, "PBEsol": -1.67, "HSE06": -1.54, "DD-PBE0": -2.22}, "r²SCAN_lowest_sites": {"cell 1": {"charge_correction_in_that_eV": 1.58, "film's_bonds_changed": {"broken": {"Ca–O": 7, "Mg–O": 1}, "made": {"Ca–O": 5, "Mg–O": 1}}, "guest's_Bader_charge_e": 1.96, "cell's_moment_μB": 1.0, "guest's_Hirshfeld_moment_μB": 0.43, "highest_filled_level": {"over_the_film's_valence_edge_eV": 0.3, "share_on_the_guest": 0.37}, "lowest_empty_level": {"over_the_film's_valence_edge_eV": 1.46, "share_on_the_guest": 0.39}}, "cell 2": {"from_its_crystal_eV": 1.83, "charge_correction_in_that_eV": 1.36, "film's_bonds_changed": {"broken": {"Ca–O": 21, "Mg–O": 12, "Si–O": 5}, "made": {"Ca–O": 18, "Mg–O": 15, "Si–O": 4}}, "neighbours_Å": "O 2.00, O 2.01, O 2.14, O 2.56, Mg 3.23", "guest's_Bader_charge_e": 1.93, "cell's_moment_μB": 1.0, "guest's_Hirshfeld_moment_μB": 0.43, "highest_filled_level": {"over_the_film's_valence_edge_eV": -0.24, "share_on_the_guest": 0.38}, "lowest_empty_level": {"over_the_film's_valence_edge_eV": 0.88, "share_on_the_guest": 0.41}}}}, "+4": {"mean_from_its_crystal_eV": {"r²SCAN": 2.85, "r²SCAN+rVV10": 2.49, "PBEsol": 2.65}, "mean_from_the_free_atom_eV": {"r²SCAN": -0.28, "r²SCAN+rVV10": -0.9, "PBEsol": -0.92, "HSE06": -1.08, "DD-PBE0": -2.06}, "r²SCAN_lowest_sites": {"cell 1": {"charge_correction_in_that_eV": 2.84, "film's_bonds_changed": {"broken": {"Ca–O": 8, "Mg–O": 1}, "made": {"Ca–O": 5, "Mg–O": 1}}, "neighbours_Å": "O 2.02, O 2.05, O 2.06, O 2.08, O 2.12, O 2.20", "guest's_Bader_charge_e": 2.61, "cell's_moment_μB": 0, "lowest_empty_level": {"over_the_film's_valence_edge_eV": 2.62, "share_on_the_guest": 0.2}}, "cell 2": {"from_its_crystal_eV": 2.92, "charge_correction_in_that_eV": 2.32, "film's_bonds_changed": {"broken": {"Ca–O": 13, "Mg–O": 7, "Si–O": 4}, "made": {"Ca–O": 13, "Mg–O": 12, "Si–O": 3}}, "neighbours_Å": "O 1.99, O 2.05, O 2.12, O 2.12, O 2.14, O 2.31", "guest's_Bader_charge_e": 2.58, "cell's_moment_μB": 0, "lowest_empty_level": {"over_the_film's_valence_edge_eV": 2.21, "share_on_the_guest": 0.3}}}}}, "doubts": ["Some of these results are doubtful; see the notes after them."], "notes_on_the_results": {"doubts": ["At charge +1 in cell 2, in r²SCAN, r²SCAN+rVV10, PBEsol, HSE06 and DD-PBE0, an electron lies in the film, away from the guest.", "At charge +1 in cell 2, the program questions the state or energy in HSE06 and DD-PBE0 (gap_may_close).", "At charge +1 in cell 2, the film is close to its structure at another charge, which ends 0.63 eV lower in r²SCAN once the guest is taken out, and that gain isn't counted here either.", "At charge +2 in cell 2, the film is close to its structure at another charge, which ends 0.63 eV lower in r²SCAN once the guest is taken out, and that gain isn't counted here either.", "At charge +3 in cell 2, the film ends 0.63 eV lower in r²SCAN once the guest is taken out again, and that gain isn't counted.", "At charge +4 in cell 2, a site that was lower only by the film's own settling was passed over."]}, "run_times": ["the guest's starting places, by geometry alone, 2 runs: 9 to 10 s each on 4 vCPUs (AMD EPYC 9755).", "relaxations with a learned potential, and not DFT, 20 runs (111 atoms): 7 to 45 s each on one shared H100.", "relaxations at each charge, in r²SCAN at the searches' cutoff, in our DFT code, 2 runs (111 atoms): 106 to 117 s each on one H100.", "relaxations at each charge, in r²SCAN at the searches' cutoff, in our DFT code, 13 runs (111 atoms): 148 to 850 s each on 4 vCPUs (AMD EPYC 9755).", "single points in r²SCAN, then r²SCAN+rVV10, then PBEsol, with the search for lower states, in our DFT code, 12 runs (110 to 111 atoms): 50 to 533 s each on 8 vCPUs (AMD EPYC, AMD EPYC 9755, Intel Xeon).", "single points in HSE06, then DD-PBE0, with the search for lower states, in our DFT code, 2 runs (110 atoms): 20 to 23 s each on one H200.", "relaxations of the film with the guest taken out, in r²SCAN at the searches' cutoff, in our DFT code, 8 runs (110 atoms): 82 to 573 s each on 4 vCPUs (AMD EPYC 9755).", "single points in r²SCAN, with the search for lower states, in our DFT code, 8 runs (110 atoms): 55 to 253 s each on 8 vCPUs (AMD EPYC 9755).", "single points in HSE06, then DD-PBE0, with the search for lower states, in our DFT code, 10 runs (111 atoms): 16 to 35 s each on one H100.", "the free atom in r²SCAN, in our DFT code (1 atoms): 185 s on 8 vCPUs (AMD EPYC).", "the free atom in r²SCAN+rVV10, in our DFT code (1 atoms): 380 s on 8 vCPUs (AMD EPYC).", "the free atom in PBEsol, in our DFT code (1 atoms): 100 s on 8 vCPUs (AMD EPYC).", "the free atom in HSE06, in our DFT code (1 atoms): 107 s on 8 vCPUs (AMD EPYC).", "the free atom in DD-PBE0, in our DFT code (1 atoms): 142 s on 8 vCPUs (AMD EPYC 9755).", "the guest's own crystal, relaxed in r²SCAN, in our DFT code (4 atoms): 27 s on 8 vCPUs (AMD EPYC).", "the guest's own crystal, relaxed in r²SCAN+rVV10, in our DFT code (4 atoms): 42 s on 8 vCPUs (AMD EPYC).", "the guest's own crystal, relaxed in PBEsol, in our DFT code (4 atoms): 17 s on 8 vCPUs (AMD EPYC)."]}